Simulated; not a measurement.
{"material": "amorphous Ta₅₁Hf₄₉ oxide", "family": "amorphous high-κ oxides", "design": {"base": "Hf", "second": "Ta", "second_percent": 51, "third": null, "third_percent": 0, "fourth": null, "fourth_percent": 0, "nitrogen": 0}, "nominal_atomic_percent": {"Hf": 15.05, "O": 69.28, "Ta": 15.67}, "method": "One cell of this glass, which learned potentials quenched from the melt and DFT then relaxed. One cell's values scatter about the glass's. Springs kept the hot anions from pairing. So fast a quench leaves more disorder than a real glass has, and the composition may really crystallise or unmix. VASP then calculated the cells in r²SCAN+rVV10 at one k-point, without spin. A cell counts as relaxed if no force is over 0.15 eV/Å. A learned potential proposes how the ions follow a strain or a field, and directions in which it slides are pinned. That can leave one cell's modulus a fifth too high. The moduli are Voigt's averages, an upper bound. Neighbours are counted within 1.32 times the cation's usual distance to its three nearest anions, and their means are over the cations. The mean bond length averages each kind of bond's median. The formation energy is from the elements' crystals and molecules, whose runs had their own cutoff and k-meshes, with no correction. The electrons' responses are plain r²SCAN's. The spectrum is of independent electrons on a finer mesh, with the empty bands raised by HSE06's shift. Tauc's line is fitted where α is 30,000 to 200,000 per cm, and no gap is given where it ends well below the cells' lowest transitions. The index is at 633 nm, from ε∞ in a finite field, with that spectrum's dispersion.", "check_against_measurements": {"summary": "Against measurements on dense films and bulk glasses of oxides and oxynitrides, this method's mean error, and its root-mean-square error in a change, were: density 1% low and 5% (45 cases); Young's modulus 18% low and 21% (29 cases); index 1% high and 3% (34 cases); dielectric constant κ 3% low and 37% (76 cases); Tauc gap 13% low and 23% (31 cases, and 1 with no value). Over amorphous materials of all sorts, they were 1% high and 2% for 50 bond lengths, and 1% high and 13% for 53 coordination numbers. No formation energy or thermal conductivity was compared.", "properties": {"density": {"bar": "met", "least_change_taken_as_resolved": "12%"}, "Young's modulus": {"bar": "missed, with an error in a change of 21% (23% among films), against a bar of 11% and 64% for predicting no change", "least_change_taken_as_resolved": "26%"}, "refractive index": {"bar": "missed, with an error in a change of 4.1% among films, against a bar of 3.5% and 19% for predicting no change", "least_change_taken_as_resolved": "7%"}, "dielectric constant κ": {"bar": "missed, with an error in a change of 37% (45% among films), against a bar of 15% and 90% for predicting no change", "least_change_taken_as_resolved": "57%"}, "Tauc gap": {"bar": "missed, with an error in a change of 23%, against a bar of 9% and 39% for predicting no change", "least_change_taken_as_resolved": "26%"}, "mean bond length": {"bar": "missed, with an error in a change of 2.7% among films, against a bar of 2% and 22% for predicting no change", "least_change_taken_as_resolved": "4%"}, "mean coordination number": {"bar": "missed, with an error in a change of 13% (15% among films), against a bar of 10% and 69% for predicting no change", "least_change_taken_as_resolved": "17%"}}}, "atoms_in_the_cell": {"Hf": 15, "O": 70, "Ta": 16}, "density_g_per_cm3": 8.776, "youngs_modulus_gpa": 115.473, "mean_coordination": 6.355, "mean_bond_length_angstrom": 2.052, "formation_energy_ev_per_atom": -3.347, "static_dielectric_constant": 21.523, "refractive_index": 2.138, "tauc_gap_ev": 4.634, "bulk_modulus_gpa": 109.159, "shear_modulus_gpa": 43.618, "electronic_dielectric_constant": 4.407, "hse06_gap_between_levels_at_gamma_ev": 4.616, "failures": [], "structure_from_the_learned_potential": {"cubic_cell_side_angstrom": 10.901, "positions_angstrom": {"Hf": [[0.918, 8.094, 6.564], [9.931, 6.08, 8.069], [0.893, 0.331, 7.096], [9.816, 5.756, 4.79], [3.947, 7.413, 5.21], [3.754, 0.476, 4.581], [3.809, 0.045, 8.541], [6.452, 0.856, 6.535], [6.593, 1.555, 10.278], [10.099, 1.078, 10.419], [6.182, 1.903, 2.912], [1.169, 5.147, 0.56], [0.386, 0.22, 2.316], [2.889, 7.663, 8.978], [3.707, 4.408, 2.683]], "O": [[5.396, 1.686, 4.807], [8.092, 10.811, 10.28], [5.97, 4.101, 2.943], [4.362, 2.493, 2.089], [10.413, 10.824, 8.677], [3.091, 3.562, 9.065], [7.117, 2.69, 6.92], [8.369, 0.257, 6.842], [0.653, 7.61, 8.716], [7.378, 9.152, 2.198], [5.755, 3.438, 10.572], [5.558, 4.473, 8.304], [0.652, 4.884, 8.181], [9.321, 7.887, 1.122], [4.411, 5.625, 4.189], [9.843, 9.908, 3.331], [2.156, 9.69, 7.498], [1.179, 1.058, 0.511], [10.428, 10.081, 0.458], [3.644, 7.811, 2.763], [6.592, 1.02, 1.208], [5.865, 7.582, 4.227], [1.898, 0.948, 5.348], [7.409, 6.459, 8.186], [10.669, 7.139, 3.422], [10.412, 4.126, 1.364], [10.77, 4.037, 4.262], [8.007, 3.526, 1.351], [8.8, 4.365, 8.662], [1.31, 9.33, 2.314], [2.44, 3.508, 0.884], [2.62, 3.217, 3.898], [5.063, 0.024, 2.926], [7.22, 9.249, 7.917], [6.848, 10.269, 4.909], [10.379, 5.657, 10.225], [4.637, 5.22, 0.858], [4.702, 6.61, 9.287], [6.52, 5.141, 5.733], [0.198, 2.271, 6.833], [5.29, 7.572, 6.714], [8.064, 2.056, 3.644], [8.916, 5.178, 6.459], [6.603, 8.284, 10.379], [0.259, 6.262, 6.193], [9.737, 1.512, 1.51], [1.94, 9.094, 10.239], [2.475, 0.733, 2.681], [9.547, 7.9, 7.087], [2.781, 7.179, 7.028], [4.403, 9.065, 8.887], [6.838, 6.369, 2.093], [1.922, 7.877, 4.736], [8.419, 4.694, 3.671], [0.927, 7.188, 0.911], [8.264, 7.159, 4.3], [10.657, 9.817, 6.26], [4.359, 0.357, 6.616], [2.108, 1.259, 8.454], [9.281, 8.534, 9.601], [2.214, 3.638, 6.443], [0.038, 2.901, 9.79], [5.806, 0.792, 8.566], [7.763, 5.449, 10.668], [8.465, 2.331, 10.036], [2.036, 5.597, 2.396], [4.21, 9.428, 4.732], [4.013, 0.909, 10.549], [2.566, 5.861, 10.104], [10.897, 1.752, 3.672]], "Ta": [[9.474, 2.991, 2.893], [7.24, 4.484, 7.388], [6.575, 4.84, 1.07], [1.856, 7.637, 2.779], [9.093, 9.67, 7.699], [1.378, 3.234, 8.187], [0.238, 8.456, 10.558], [9.178, 8.262, 2.981], [9.193, 4.131, 10.588], [4.343, 4.743, 9.768], [6.606, 5.759, 3.986], [6.102, 7.781, 8.343], [1.232, 2.829, 5.051], [8.027, 9.103, 0.161], [5.974, 9.407, 3.611], [2.942, 1.635, 1.012]]}}, "structure_relaxed_by_dft": {"cubic_cell_side_angstrom": 10.819, "positions_angstrom": {"Hf": [[0.89, 8.047, 6.542], [9.791, 6.113, 8.043], [0.927, 0.314, 7.021], [9.735, 5.695, 4.736], [3.892, 7.346, 5.289], [3.757, 0.62, 4.449], [3.835, 0.109, 8.376], [6.478, 0.884, 6.347], [6.553, 1.467, 10.089], [10.075, 1.11, 10.255], [6.309, 1.712, 2.719], [1.143, 5.062, 0.573], [0.38, 0.196, 2.251], [2.833, 7.693, 8.999], [3.68, 4.249, 2.732]], "O": [[5.506, 1.715, 4.6], [8.141, 10.765, 9.679], [5.873, 4.008, 3.023], [4.516, 2.395, 1.892], [10.461, 10.789, 8.603], [3.034, 3.529, 9.121], [7.078, 2.719, 6.884], [8.385, 0.344, 6.734], [0.616, 7.569, 8.692], [7.264, 9.02, 2.285], [5.776, 3.399, 10.409], [5.416, 4.542, 8.196], [0.624, 4.896, 8.11], [9.185, 7.959, 1.124], [4.287, 5.589, 4.178], [9.725, 9.911, 3.308], [2.192, 9.62, 7.485], [1.23, 0.963, 0.381], [10.194, 10.083, 0.477], [3.663, 7.87, 2.621], [6.909, 0.455, 0.977], [5.776, 7.491, 4.329], [1.887, 0.887, 5.273], [7.382, 6.454, 8.254], [10.565, 7.098, 3.412], [10.217, 4.157, 1.401], [10.764, 4.007, 4.207], [7.743, 3.204, 1.455], [8.726, 4.356, 8.624], [1.201, 9.197, 2.241], [2.355, 3.387, 1.044], [2.829, 2.902, 3.96], [5.048, 0.024, 2.786], [7.087, 9.243, 7.738], [6.721, 10.147, 4.84], [10.279, 5.662, 10.162], [4.525, 5.049, 0.894], [4.669, 6.661, 9.396], [6.402, 5.114, 5.736], [0.22, 2.278, 6.729], [5.212, 7.487, 6.791], [8.085, 1.856, 3.672], [8.804, 5.193, 6.421], [6.596, 8.486, 10.346], [0.191, 6.258, 6.16], [9.743, 1.559, 1.454], [1.835, 9.018, 10.266], [2.489, 0.668, 2.57], [9.432, 7.933, 7.107], [2.725, 7.125, 7.055], [4.377, 9.065, 8.859], [6.627, 6.262, 2.094], [1.916, 7.761, 4.702], [8.344, 4.573, 3.649], [0.863, 7.05, 0.959], [8.158, 7.035, 4.258], [10.612, 9.754, 6.187], [4.36, 0.472, 6.445], [2.162, 1.311, 8.329], [9.174, 8.54, 9.582], [2.243, 3.669, 6.377], [0.094, 2.96, 9.764], [5.824, 0.821, 8.372], [7.705, 5.352, 10.765], [8.407, 2.339, 9.974], [2.054, 5.51, 2.418], [4.075, 9.399, 4.684], [4.158, 0.906, 10.384], [2.516, 5.828, 10.056], [0.055, 1.727, 3.631]], "Ta": [[9.407, 2.922, 2.907], [7.154, 4.5, 7.366], [6.441, 4.644, 1.152], [1.889, 7.546, 2.745], [8.966, 9.697, 7.74], [1.401, 3.28, 8.103], [0.112, 8.349, 10.542], [9.075, 8.237, 2.997], [9.109, 4.106, 10.519], [4.299, 4.767, 9.716], [6.509, 5.701, 3.983], [6.063, 7.795, 8.392], [1.244, 2.765, 5.025], [7.92, 9.407, 0.292], [5.781, 9.256, 3.581], [2.966, 1.551, 0.927]]}}, "run_times": ["melt and quench on the learned potential PET-MAD-S 1.6 (with VASP's single points, to correct its pressure), 4 runs (101 atoms): 5,577 to 7,570 s each on 4 vCPUs (AMD EPYC, Intel Xeon).", "r²SCAN+rVV10 relaxation in VASP, 6 runs (101 to 104 atoms): 450 to 1,852 s each on 16 vCPUs (AMD EPYC, Intel Xeon).", "r²SCAN response to a field in VASP, 4 runs (101 to 104 atoms): 1,215 to 2,492 s each on 16 vCPUs (AMD EPYC, Intel Xeon).", "r²SCAN+rVV10 force constants in VASP, 4 runs (101 to 104 atoms): 566 to 776 s each on 16 vCPUs (AMD EPYC).", "r²SCAN+rVV10 elastic constants in VASP, 6 runs (101 to 104 atoms): 996 to 1,447 s each on 16 vCPUs (AMD EPYC, Intel Xeon).", "HSE06 levels in VASP, 4 runs (101 to 104 atoms): 180 to 240 s each on 16 vCPUs (Intel Xeon).", "r²SCAN optical spectrum in VASP, 4 runs (101 to 104 atoms): 741 to 923 s each on 16 vCPUs (AMD EPYC, Intel Xeon).", "melt and quench on the learned potential PET-MAD-S 1.6, 2 runs (104 atoms): 3,476 to 3,808 s each on 4 vCPUs (Intel Xeon)."]}